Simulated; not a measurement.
{"property": "capture of carriers at a defect's level", "host": "monoclinic HfO₂", "formula": "HfO2", "space_group": "P2_1/c", "defect": "Ba on a site of Hf next to S on a site of O", "symbol": "Ba_Hf–S_O", "level": "(0/-1)", "lies_on": "site 2 of O's 2 kinds (3 Hf at a mean 2.08 Å in the crystal)", "method": "Every value is calculated by DFT, and not measured, in our plane-wave PAW DFT code. Each is under its method's name: the screened hybrid HSE06; DD-r²SCAN, which is r²SCAN with a share of 1/ε∞ = 0.22 of unscreened exact exchange; the middle-range hybrid HISS; or plain r²SCAN, whose gap is too narrow. The cell has 144 sites, on r²SCAN's lattice, with one mean-value k-point and smooth cutoffs centred on 510 eV (HSE06 and HISS) and 540 eV (DD-r²SCAN and r²SCAN). Each charge's start came from a search of many sites, shapes and spins in r²SCAN and HSE06, on an earlier build. HSE06 relaxed those starts. To find two states that a downhill path joins, one charge's structure is then given the other charge and relaxed. Each method relaxed both states at those spins, and followed each along the line through the minima, with closed shells kept unpolarised. Lower electronic states were searched for at both minima's structures, and not at the other points. The points take a looser SCF tolerance than the default, which moved a test's energy by under 0.2 meV. Where the carrier leaves its orbital on the defect, the difference of the two curves is extended as a straight line. Levels have Kumagai and Oba's correction (Phys. Rev. B 89, 195205), and count from that method's own band edges. The ions beyond the cell are added, as a second vibration that a point charge displaces, to the relaxation energies, Huang–Rhys factors, light, barriers and cross-sections. Cross-sections follow Alkauskas, Yan and Van de Walle (Phys. Rev. B 90, 075202), on each method's anharmonic curves. All take HSE06's electron–phonon coupling with the bands within 26 meV of the edge, uncorrected for the cell's charge, and a point charge's Sommerfeld factor at HSE06's harmonic mean mass. That analysis is by our own code. There is no spin–orbit coupling, dispersion term, vibrational entropy or narrowing of the gap by vibrations.", "lab_check": {"result": "This kind missed most of the marks that were set before it was compared with measurements. Only its levels passed. The figures are HSE06's, mostly for Si, Ge and GaN, and no gate oxide or silicon nitride was checked.", "levels": "Passed in HSE06 and DD-r²SCAN, and missed in the other two. 55 of 57 were found, and missed by 0.13 eV on average (10% of the gap), and by up to 0.67. DD-r²SCAN's missed by 0.13, HISS's by 0.18 and r²SCAN's by 0.28. Differences within a host missed by 0.14 eV, which is 90% of their mean size, though those over 0.2 eV had the right sign in 93% of pairs. The only three in oxides (Ga₂O₃ and ZnO) were all about 0.4 eV too shallow (34 to 71% of their depth). HSE06's gaps of GaN and AlN are 8% too narrow, and the other hybrids' 5 to 16% too wide. Oxides' gaps may be further off.", "relaxation_energies": "Missed. 20 were too large by 0.17 eV on average (53% of the measured mean), as an offset and not a factor, and the other hybrids' were larger still. In GaN about 0.07 eV of that comes from how the measured ones are defined. Changes within a host were good to 28%, and those over 0.1 eV had the right sign in 96% of pairs. Ten phonon energies were 37% too low, largely as they leave out the ions beyond the cell.", "light": "Missed. All 16 energies were too low, by 0.45 eV on average (17%; DD-r²SCAN's missed by 12% and HISS's by 11%) and by up to 1.3 in ZnO, though changes over 0.2 eV within a host all had the right sign. Ten widths in GaN were within 11% on average, but their order was unreliable.", "cross_sections": "Missed badly. 30 of 44 got a value. The 16 that release under three times their relaxation energy were off by a median factor of 10, and by up to 10⁵. The other 14 were off by a median factor of about 6,000, and by up to 10¹⁰ or more, nearly all too low, as were all 7 at attractive centres.", "barriers": "Missed. The cross-sections' own had a value for only 11, which missed by 0.02 eV on average, or as much as their size. Of the 16 classical barriers on the curves, 8 were under 0.1 eV, and the rest were 0.12 to 2.3 eV. So a high barrier or a small cross-section here doesn't show that the real capture is slow."}, "known_error": "A random sample, of 69 levels of 25 defects, was repeated in HSE06 in a cell about twice as large, at one k-point. In gaps over 2 eV the levels moved by 0.3% of the gap on average, the relaxation energies by 1.5% of their mean and the barriers by 5% of theirs. In narrower gaps those were 1.3%, 7% and 27%, the last mostly in a few cases. Cross-sections typically moved under twofold, but at worst by over 10⁵ (in Ge). By the later, fuller set of those repeats, about one in nine distances between the minima, and one in seven Huang–Rhys factors, moved by 10% or more. Searching 26 crossings in all coordinates changed their barriers by about 20% of their mean, and lowered 5 by over 0.1 eV. In a small cell, VASP's HSE06 repeated 172 sums of the two relaxation energies to 0.3% of their mean in the wider gaps, and to 0.5% in the narrower. In one more it ended in another electronic state, and was 55% higher. A barrier that rests on an extended curve is rough. Searching 61 defects again, with three times the random moves, found a lower state at 7 of their 183 stable charges (4%).", "definitions": "Q is the mass-weighted distance along the straight line from the higher charge's minimum (x = 0) to the lower's (x = 1). A charge's relaxation energy is its energy at the other's structure above its own minimum. Its phonon energy is from the cell's curvature along Q about that minimum, and its Huang–Rhys factor counts the phonons in its relaxation. A barrier on the curves is the least classical energy at which the two states meet, with the carrier at its band's edge. Tunnelling or a crossing off the line can make a real activation energy far lower, and a repulsive centre's field adds to it. Marcus's is (released − λ)²/4λ, for the mean relaxation energy λ, where the two are within twofold. A capture is inverted if it releases more than the final charge's relaxation energy. Light's energies are vertical ones, between the level and that band's edge. They're given where they lie in the gap and both charges keep the carrier on the defect, and don't show that it glows. A width is at half height, for a Gaussian. It takes one vibration along the line for all those in the cell, and so is narrower than they would give wherever soft and stiff ones both take part. A cross-section is for direct capture by many phonons alone, into one final structure, and is the coefficient over √(3kT/m), with the density-of-states mass. It leaves out capture through excited or hydrogen-like states, other vibrations, Auger capture and light, so a real one can be far larger. The carrier is taken to be in its band, though many oxides trap holes by themselves. A host's atom between the sites, with an empty site beside it, has sometimes just swung aside by about 1 Å, with its bonds whole. A small v is a vacancy.", "notes_with_values_in_HSE06_unless_they_name_another_method": ["In this host HSE06 traps a hole with no defect, about 0.11 eV from its band's edge. So a defect binds one only by as much as its level is deeper than that.", "Some of these results are doubtful; see the notes after them."], "band_gap_eV": {"HSE06": 5.72, "DD-r²SCAN": 6.58, "HISS": 6.58, "r²SCAN": 4.59}, "level_above_valence_band_eV": {"HSE06": 2.98, "DD-r²SCAN": 3.32, "HISS": 3.57, "r²SCAN": 2.06}, "distance_between_the_minima_u½Å": {"HSE06": 3.98, "DD-r²SCAN": 3.99, "HISS": 3.93, "r²SCAN": 4.24}, "longest_move_of_an_atom_Å": {"HSE06": 0.44, "DD-r²SCAN": 0.45, "HISS": 0.45, "r²SCAN": 0.46}, "part_of_each_relaxation_energy_from_ions_beyond_the_cell_eV": 0.28, "states": [{"charge": 0, "net_spin_μB": 0, "structure_in_HSE06": "One Ba lies on a 7-fold site of Hf, with 6 O at 2.34 to 2.58 Å and 1 S at 3.19 Å. One S lies between the sites, with 1 O at 1.69 Å, 3 Hf at 2.51 to 2.62 Å and 1 Ba at 3.19 Å. A 3-fold site of O is empty, 2.13 Å from the Ba and 1.32 Å from the S. Those two atoms are 3.19 Å apart.", "relaxation_energy_eV": {"HSE06": 2.25, "DD-r²SCAN": 2.35, "HISS": 2.59, "r²SCAN": 1.85}, "phonon_energy_meV": {"HSE06": 50, "DD-r²SCAN": 51, "HISS": 55, "r²SCAN": 44}, "Huang_Rhys_factor": {"HSE06": 43.0, "DD-r²SCAN": 44.0, "HISS": 46.0, "r²SCAN": 39.0}}, {"charge": -1, "net_spin_μB": 1, "structure_in_HSE06": "One Ba lies on a 7-fold site of Hf, with 6 O at 2.34 to 2.60 Å and 1 S at 2.97 Å. One S lies between the sites, with 6 O at 2.32 to 2.94 Å, 3 Hf at 2.45 to 2.71 Å and 1 Ba at 2.97 Å. A 3-fold site of O is empty, 2.18 Å from the Ba and 1.09 Å from the S. Those two atoms are 2.97 Å apart.", "relaxation_energy_eV": {"HSE06": 2.25, "DD-r²SCAN": 2.34, "HISS": 2.38, "r²SCAN": 2.22}, "phonon_energy_meV": {"HSE06": 29, "DD-r²SCAN": 29, "HISS": 30, "r²SCAN": 27}, "Huang_Rhys_factor": {"HSE06": 71.0, "DD-r²SCAN": 74.0, "HISS": 74.0, "r²SCAN": 76.0}}], "electron_capture": {"reaction": "Ba_Hf–S_O(0) + e⁻ → Ba_Hf–S_O(-1)", "centre": "neutral", "energy_released_eV": {"HSE06": 2.74, "DD-r²SCAN": 3.26, "HISS": 3.0, "r²SCAN": 2.53}, "barrier_rests_on_an_extended_curve_in": "HSE06, DD-r²SCAN, HISS and r²SCAN", "barrier_on_the_curves_eV": {"HSE06": 0.06, "DD-r²SCAN": "0.1 to 0.3, by where the extension begins", "HISS": 0.09, "r²SCAN": 0.02}, "Marcus's_barrier_eV": {"HSE06": 0.03, "DD-r²SCAN": 0.09, "HISS": 0.03, "r²SCAN": 0.03}, "emitted_light_eV": {"HSE06": 0.49, "DD-r²SCAN": 0.92, "HISS": 0.62, "r²SCAN": 0.3}, "its_width_at_0_K_eV": {"DD-r²SCAN": 0.61}, "absorbed_light_that_frees_the_carrier_eV": {"HSE06": 5.0, "DD-r²SCAN": 5.61, "HISS": 5.6, "r²SCAN": 4.38}, "direct_multiphonon_cross_section_at_300_K_cm²": {"HSE06": 9.6e-17, "HISS": 4.7e-17, "r²SCAN": 2.6e-16}, "its_range_among_the_hybrids_in_decades": 0.3, "in_HSE06": {"coupling_eV_per_u½Å": 0.0033, "coupling_taken_at": "Ba_Hf–S_O(-1)", "Sommerfeld_factor_at_300_K": 1.0, "coefficient_at_300_K_cm³_per_s": 9e-10, "cross_section_cm²": {"150 K": 1.1e-16, "450 K": 9.5e-17}, "its_activation_energy_near_300_K_eV": 0.0}}, "hole_capture": {"reaction": "Ba_Hf–S_O(-1) + h⁺ → Ba_Hf–S_O(0)", "centre": "attractive", "energy_released_eV": {"HSE06": 2.98, "DD-r²SCAN": 3.32, "HISS": 3.57, "r²SCAN": 2.06}, "barrier_on_the_curves_eV": {"r²SCAN": 0.02}, "Marcus's_barrier_eV": {"HSE06": 0.06, "DD-r²SCAN": 0.1, "HISS": 0.12, "r²SCAN": 0.0}, "emitted_light_eV": {"HSE06": 0.72, "DD-r²SCAN": 0.97, "HISS": 0.98, "r²SCAN": 0.21}, "its_width_at_0_K_eV": {"HSE06": 0.53, "DD-r²SCAN": 0.55, "HISS": 0.59}, "absorbed_light_that_frees_the_carrier_eV": {"HSE06": 5.23, "DD-r²SCAN": 5.66, "HISS": 5.96, "r²SCAN": 4.28}, "doubts_on_the_cross_section": "An attractive centre often captures much faster through its hydrogen-like states.", "direct_multiphonon_cross_section_at_300_K_cm²": {"HSE06": 4.5e-17, "DD-r²SCAN": 4.2e-18, "HISS": 8e-18, "r²SCAN": 1e-15}, "its_range_among_the_hybrids_in_decades": 1.0, "in_HSE06": {"coupling_eV_per_u½Å": 0.0011, "coupling_taken_at": "Ba_Hf–S_O(0)", "Sommerfeld_factor_at_300_K": 15.0, "coefficient_at_300_K_cm³_per_s": 3e-10, "cross_section_cm²": {"150 K": 4e-17, "450 K": 5.9e-17}, "its_activation_energy_near_300_K_eV": 0.01}}, "agreement_between_methods": {"the_level_lies": {"in the gap's upper half": "HSE06, DD-r²SCAN and HISS", "in the gap's lower half": "r²SCAN"}, "the_lower_barrier_on_the_curves_is": {"the electron's": "HSE06 and HISS", "neither, within 0.05 eV or both too high": "r²SCAN"}, "the_electron's_capture_is": {"inverted": "HSE06, DD-r²SCAN, HISS and r²SCAN"}, "the_hole's_capture_is": {"inverted": "HSE06, DD-r²SCAN, HISS and r²SCAN"}, "range_of_λ_among_the_hybrids_as_percent_of_its_mean": 10}, "atoms_in_HSE06": {"orbital_that_takes_the_carrier": "By Löwdin's projections at x = 0.5 and one k-point, which can make like atoms differ, it has 48% on S1 (mostly p) and 26% on O1 (mostly p), and 1% on the half of the atoms that is furthest from the defect.", "bonds_and_near_distances_that_change_most_Å_from_0_to_-1": ["O1–S1 1.693 → 2.322", "Ba1–S1 3.194 → 2.966", "Hf3–O1 2.243 → 2.104", "Hf5–S1 3.455 → 3.317", "Hf4–S1 3.271 → 3.391", "O11–Hf3 2.112 → 2.220"], "columns": "atom | place at x = 0, in Å from the defect's middle | move to x = 1, in Å | moments at x = 0 and 1, in μB | Bader charges likewise", "nearest_atoms": ["Ba1 | -0.36 -0.40 -1.67 | 0.00 0.01 -0.05 | 0.00 0.04 | 1.54 1.53", "S1 | 0.10 0.01 1.46 | -0.05 -0.04 -0.27 | 0.00 0.50 | -0.11 -0.78", "O1 | -0.06 1.18 2.67 | -0.22 0.27 0.28 | 0.00 0.27 | -1.25 -1.23", "Hf1 | -1.12 2.12 0.90 | 0.00 -0.02 0.06 | 0.00 0.02 | 2.66 2.66", "O2 | 1.77 -1.31 -1.32 | -0.03 -0.04 0.01 | 0.00 0.00 | -1.35 -1.35", "O3 | 0.69 1.58 -2.39 | 0.01 0.00 -0.02 | 0.00 0.00 | -1.34 -1.34", "O4 | -1.29 -1.91 -3.28 | -0.01 -0.02 -0.02 | 0.00 0.00 | -1.39 -1.39", "Hf2 | 2.36 -0.81 0.53 | -0.03 -0.02 0.01 | 0.00 0.02 | 2.67 2.66", "O5 | 0.91 -2.29 1.07 | 0.07 -0.10 0.04 | 0.00 0.04 | -1.35 -1.35", "O6 | -1.77 -1.99 -0.36 | 0.01 -0.01 -0.02 | 0.00 0.01 | -1.39 -1.39", "O7 | -1.71 0.89 -3.45 | -0.01 0.01 -0.02 | 0.00 0.00 | -1.40 -1.40", "O8 | -2.18 1.04 -0.54 | -0.01 0.00 -0.01 | 0.00 0.00 | -1.40 -1.40", "Hf3 | -1.42 -0.36 3.56 | 0.08 0.08 -0.06 | 0.00 0.00 | 2.73 2.75", "O9 | 0.81 2.91 1.11 | -0.02 0.01 0.02 | 0.00 0.00 | -1.38 -1.38", "Hf4 | 1.67 2.38 3.07 | -0.11 -0.04 0.01 | 0.00 0.00 | 2.75 2.77", "Hf5 | -3.16 -0.69 0.53 | 0.02 0.01 -0.01 | 0.00 0.01 | 2.78 2.77", "O10 | 0.35 3.75 3.78 | 0.04 0.12 -0.01 | 0.00 0.01 | -1.37 -1.36", "O11 | -2.41 -1.80 4.75 | 0.01 0.00 -0.02 | 0.00 0.00 | -1.40 -1.40"]}, "curves_in_HSE06": {"columns": "x | Q in u½Å | the cell's energy in eV above its own minimum, of Ba_Hf–S_O(0) | of Ba_Hf–S_O(-1). Brackets mark a point that the curve leaves out, as one charge's electrons are changing their state there or before it, and a dash one that wasn't obtained.", "points": ["-0.57 | -2.26 | 2.663 | –", "-0.45 | -1.79 | 1.451 | –", "-0.32 | -1.27 | 0.635 | (3.381)", "-0.21 | -0.83 | 0.243 | (2.824)", "0.00 | 0.00 | 0.000 | 1.965", "0.25 | 1.00 | 0.225 | 1.096", "0.50 | 1.99 | 0.727 | 0.463", "0.75 | 2.99 | 1.341 | 0.108", "1.00 | 3.98 | 1.969 | 0.000", "1.28 | 5.10 | 2.631 | 0.114", "1.66 | 6.59 | 3.441 | 0.566", "2.06 | 8.20 | (4.349) | 1.397", "2.46 | 9.82 | – | 2.611"]}, "host_crystal": {"primitive_cell_Å": ["5.1136 0.0000 -0.0068", "0.0000 5.1816 0.0000", "-0.8647 0.0000 5.2237"], "supercell_matrix": [[-1, 2, -1], [1, 2, 1], [2, -1, -1]], "nearest_image_Å": 12.4, "means_over_directions_in_r²SCAN": {"optical_permittivity": 4.55, "static_permittivity": 17.6, "mean_longitudinal_optical_phonon_meV": 83}, "masses_of_one_band_and_valley_in_HSE06": {"electron": {"density_of_states": 1.6, "harmonic_mean": 1.3}, "hole": {"density_of_states": 3.1, "harmonic_mean": 2.7}}}, "notes_on_the_results": {"notes_with_values_in_HSE06_unless_they_name_another_method": ["This Ba_Hf–S_O(0) lies 0.23 eV above the lowest that was found at that charge, and so is metastable. The level between the two charges' lowest states is at 3.20 eV from the valence band's edge.", "In Ba_Hf–S_O(0), S has left its site.", "At the other charge's structure Ba_Hf–S_O(0) has a lower electronic state than the one whose values are given: by 0.06 eV in DD-r²SCAN (net spin 0 μB).", "In Ba_Hf–S_O(-1), S has left its site.", "Ba_Hf–S_O(-1) is never the lowest charge (a negative U), by at least 0.43 eV: 0 and -2 are equal at 2.78 eV from the valence band's edge."]}, "run_times": ["HSE06 relaxation and search for lower electronic states in our DFT code, 4 runs (144 atoms): 30 to 36 s each on one H100.", "HSE06 in our DFT code: both charges' relaxations, the points of both curves, and the searches for lower electronic states (144 atoms): 256 s on one H100.", "HSE06 relaxation of the perfect supercell, and band edges in the primitive cell, in our DFT code (144 atoms): 19 s on one H200.", "HSE06 electron–phonon couplings with the band edges in our DFT code (144 atoms): 161 s on one H100.", "DD-r²SCAN in our DFT code: both charges' relaxations, the points of both curves, and the searches for lower electronic states (144 atoms): 334 s on one H100.", "DD-r²SCAN relaxation of the perfect supercell, and band edges in the primitive cell, in our DFT code (144 atoms): 17 s on one H200.", "HISS in our DFT code: both charges' relaxations, the points of both curves, and the searches for lower electronic states (144 atoms): 356 s on one H100.", "HISS relaxation of the perfect supercell, and band edges in the primitive cell, in our DFT code (144 atoms): 49 s on one H200.", "r²SCAN in our DFT code: both charges' relaxations, the points of both curves, and the searches for lower electronic states (144 atoms): 1,319 s on 32 vCPUs (Intel Xeon 6975P-C).", "r²SCAN relaxation of the perfect supercell, and band edges in the primitive cell, in our DFT code (144 atoms): 20 s on 32 vCPUs (AMD EPYC)."]}